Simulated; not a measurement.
{"material": "amorphous Ta₀.₇Ca₀.₃O₂.₀₅ on 4H-SiC", "family": "amorphous insulators on GaN and silicon carbide", "design": {"channel": "4H-SiC", "host": "Ta", "guest": "Ca", "share": 0.3, "nitrogen": 0}, "what": "one periodic stack of amorphous Ta₀.₇Ca₀.₃O₂.₀₅ and 4H-SiC(0001), with two interfaces", "formula": "Ca9Ta22C120H24O76Si120", "method": "Quenched from the melt with the learned potential PET-MAD, and partly relaxed in r²SCAN with the channel's inner planes held. The barriers use this stack's line-up, HSE06 edges for the channel, and dielectric-dependent PBE0 edges for the vibrating glass. The channel is two mirrored halves, whose backs are capped with hydrogen and face each other across a gap.", "check_against_measurements": {"summary": "Barriers for holes were compared with 18 photoemission values from three groups, mostly of simple oxides on GaN. A change of insulator within one group's values was 0.63 eV off, against 1.03 eV for predicting no change, but among the metal oxides alone it was hardly better than predicting no change. Barriers for electrons failed the same check (1.6 eV off, no better than no change), and oxynitrides, the interface's own dipole and the other properties are unchecked.", "properties": {"barrier for holes": {"bar": "missed, with an error in a change of 0.63 eV, where 0.5 was allowed and predicting no change gives 1.03", "least_change_taken_as_resolved": "0.65 eV"}}, "failed": {"barrier for electrons": "an error in a change of 1.63 eV, against a bar of 0.50 and 1.60 for predicting no change"}}, "known_limit": "Against 12 measured cases on GaN and SiC, ten of this method's conduction edges were within about 0.8 eV, as often high as low. MgO's was about 3 eV too low, and that of an oxide of Al and Ti 1.5 eV too high. So a change in the barrier for electrons between insulators was no better than predicting none.", "caveats": ["By our own rule, a cell is partly crystallised if its cations' strongest Bragg peak is over half a perfect crystal's. Glassy ones have 0.15 to 0.4 of it, and some lie between.", "The hybrid's gaps of these glasses can miss those of real films by about 2 eV either way. Silica's is 9.9 eV against a measured 8.9 (Afanas'ev and Stesmans, 2000), and MgO's barriers on GaN are 2.3 eV for holes and 0.1 for electrons, against a measured 1.2 and 2.8 (Supardan and colleagues, 2019)."], "quench_ps": 13.8, "partly_crystallised": false, "strongest_bragg_peak_of_the_cations": 0.284, "barriers_ev": {"electrons": 0.291, "holes": 2.592}, "r2scan_gap_at_one_k_point_ev": 1.631, "largest_force_left_ev_angstrom": 0.071, "structure_from_learned_potential": {"lattice_angstrom": [[9.228, 5.328, 0.0], [-9.228, 5.328, 0.0], [0.0, 0.0, 46.255]], "sites_fractional": [["Si", 0.0007, 0.5028, 0.5939], ["Si", 0.1721, 0.8366, 0.5941], ["Si", 0.0007, 0.0071, 0.5935], ["Si", 0.1653, 0.3356, 0.592], ["Si", 0.333, 0.669, 0.5949], ["Si", 0.3309, 0.1678, 0.5911], ["Si", 0.4967, 0.4979, 0.5917], ["Si", 0.6677, 0.8366, 0.595], ["Si", 0.5007, 0.0027, 0.5921], ["Si", 0.6606, 0.335, 0.5921], ["Si", 0.8322, 0.6679, 0.5852], ["Si", 0.8332, 0.1679, 0.5943], ["C", 0.1667, 0.6691, 0.5798], ["C", 0.3326, 0.0015, 0.5785], ["C", 0.1658, 0.1686, 0.5782], ["C", 0.333, 0.5029, 0.5793], ["C", 0.5002, 0.8348, 0.5798], ["C", 0.4967, 0.3333, 0.5777], ["C", 0.6648, 0.6672, 0.579], ["C", 0.8334, 0.001, 0.5796], ["C", 0.6667, 0.1704, 0.5793], ["C", 0.8321, 0.5001, 0.5789], ["C", 0.0018, 0.8366, 0.581], ["C", 0.9994, 0.3363, 0.5793], ["Si", 0.1674, 0.6672, 0.5388], ["Si", 0.3334, 0.9999, 0.538], ["Si", 0.1662, 0.1673, 0.5378], ["Si", 0.3328, 0.5006, 0.5384], ["Si", 0.5, 0.8337, 0.5389], ["Si", 0.4989, 0.3327, 0.5375], ["Si", 0.6657, 0.6669, 0.5375], ["Si", 0.8332, 0.0007, 0.5388], ["Si", 0.6666, 0.1669, 0.5385], ["Si", 0.8332, 0.4992, 0.5374], ["Si", 0.0012, 0.8347, 0.538], ["Si", 0.0, 0.3338, 0.5386], ["C", 0.1667, 0.5, 0.5245], ["C", 0.3333, 0.8333, 0.5245], ["C", 0.1667, 1.0, 0.5245], ["C", 0.3333, 0.3333, 0.5245], ["C", 0.5, 0.6667, 0.5245], ["C", 0.5, 0.1667, 0.5245], ["C", 0.6667, 0.5, 0.5245], ["C", 0.8333, 0.8333, 0.5245], ["C", 0.6667, 1.0, 0.5245], ["C", 0.8333, 0.3333, 0.5245], ["C", 0.0, 0.6667, 0.5245], ["C", 0.0, 0.1667, 0.5245], ["Si", 0.1667, 0.5, 0.4836], ["Si", 0.3333, 0.8333, 0.4836], ["Si", 0.1667, 1.0, 0.4836], ["Si", 0.3333, 0.3333, 0.4836], ["Si", 0.5, 0.6667, 0.4836], ["Si", 0.5, 0.1667, 0.4836], ["Si", 0.6667, 0.5, 0.4836], ["Si", 0.8333, 0.8333, 0.4836], ["Si", 0.6667, 1.0, 0.4836], ["Si", 0.8333, 0.3333, 0.4836], ["Si", 0.0, 0.6667, 0.4836], ["Si", 0.0, 0.1667, 0.4836], ["C", 0.1667, 0.6667, 0.47], ["C", 0.3333, 0.0, 0.47], ["C", 0.1667, 0.1667, 0.47], ["C", 0.3333, 0.5, 0.47], ["C", 0.5, 0.8333, 0.47], ["C", 0.5, 0.3333, 0.47], ["C", 0.6667, 0.6667, 0.47], ["C", 0.8333, 0.0, 0.47], ["C", 0.6667, 0.1667, 0.47], ["C", 0.8333, 0.5, 0.47], ["C", 0.0, 0.8333, 0.47], ["C", 0.0, 0.3333, 0.47], ["Si", 0.1667, 0.6667, 0.4291], ["Si", 0.3333, 0.0, 0.4291], ["Si", 0.1667, 0.1667, 0.4291], ["Si", 0.3333, 0.5, 0.4291], ["Si", 0.5, 0.8333, 0.4291], ["Si", 0.5, 0.3333, 0.4291], ["Si", 0.6667, 0.6667, 0.4291], ["Si", 0.8333, 0.0, 0.4291], ["Si", 0.6667, 0.1667, 0.4291], ["Si", 0.8333, 0.5, 0.4291], ["Si", 0.0, 0.8333, 0.4291], ["Si", 0.0, 0.3333, 0.4291], ["C", 1.0, 0.5, 0.4157], ["C", 0.1667, 0.8333, 0.4157], ["C", 0.0, 0.0, 0.4157], ["C", 0.1667, 0.3333, 0.4157], ["C", 0.3333, 0.6667, 0.4157], ["C", 0.3333, 0.1667, 0.4157], ["C", 0.5, 0.5, 0.4157], ["C", 0.6667, 0.8333, 0.4157], ["C", 0.5, 1.0, 0.4157], ["C", 0.6667, 0.3333, 0.4157], ["C", 0.8333, 0.6667, 0.4157], ["C", 0.8333, 0.1667, 0.4157], ["Si", 1.0, 0.5, 0.3747], ["Si", 0.1667, 0.8333, 0.3747], ["Si", 0.0, 0.0, 0.3747], ["Si", 0.1667, 0.3333, 0.3747], ["Si", 0.3333, 0.6667, 0.3747], ["Si", 0.3333, 0.1667, 0.3747], ["Si", 0.5, 0.5, 0.3747], ["Si", 0.6667, 0.8333, 0.3747], ["Si", 0.5, 1.0, 0.3747], ["Si", 0.6667, 0.3333, 0.3747], ["Si", 0.8333, 0.6667, 0.3747], ["Si", 0.8333, 0.1667, 0.3747], ["C", 0.1667, 0.6667, 0.3611], ["C", 0.3333, 0.0, 0.3611], ["C", 0.1667, 0.1667, 0.3611], ["C", 0.3333, 0.5, 0.3611], ["C", 0.5, 0.8333, 0.3611], ["C", 0.5, 0.3333, 0.3611], ["C", 0.6667, 0.6667, 0.3611], ["C", 0.8333, 0.0, 0.3611], ["C", 0.6667, 0.1667, 0.3611], ["C", 0.8333, 0.5, 0.3611], ["C", 0.0, 0.8333, 0.3611], ["C", 0.0, 0.3333, 0.3611], ["H", 0.1667, 0.6667, 0.338], ["H", 0.3333, 0.0, 0.338], ["H", 0.1667, 0.1667, 0.338], ["H", 0.3333, 0.5, 0.338], ["H", 0.5, 0.8333, 0.338], ["H", 0.5, 0.3333, 0.338], ["H", 0.6667, 0.6667, 0.338], ["H", 0.8333, 0.0, 0.338], ["H", 0.6667, 0.1667, 0.338], ["H", 0.8333, 0.5, 0.338], ["H", 0.0, 0.8333, 0.338], ["H", 0.0, 0.3333, 0.338], ["Si", 0.0008, 0.5002, 0.9985], ["Si", 0.171, 0.8364, 0.9989], ["Si", 0.0002, 0.0006, 0.9976], ["Si", 0.1729, 0.3327, 0.9986], ["Si", 0.3366, 0.6694, 0.9984], ["Si", 0.3366, 0.1701, 0.0005], ["Si", 0.4997, 0.5019, 0.9998], ["Si", 0.6677, 0.8334, 0.0008], ["Si", 0.502, 0.0055, 0.0006], ["Si", 0.6699, 0.3376, 0.001], ["Si", 0.832, 0.663, 0.0], ["Si", 0.8315, 0.1669, 0.001], ["C", 0.1696, 0.6688, 0.0124], ["C", 0.3347, 0.0024, 0.0137], ["C", 0.1683, 0.1662, 0.0134], ["C", 0.3339, 0.5022, 0.0132], ["C", 0.5009, 0.8367, 0.0132], ["C", 0.5025, 0.337, 0.0137], ["C", 0.6669, 0.6663, 0.0139], ["C", 0.8338, 0.0006, 0.0134], ["C", 0.6672, 0.1698, 0.0145], ["C", 0.8354, 0.5002, 0.0143], ["C", 0.0009, 0.8328, 0.0119], ["C", 0.0034, 0.3328, 0.0124], ["Si", 0.1672, 0.667, 0.0536], ["Si", 0.3332, 0.0001, 0.0544], ["Si", 0.1666, 0.1665, 0.054], ["Si", 0.3331, 0.5004, 0.054], ["Si", 0.4998, 0.8338, 0.0542], ["Si", 0.5004, 0.3343, 0.0545], ["Si", 0.6666, 0.6663, 0.0545], ["Si", 0.8338, 0.0002, 0.0542], ["Si", 0.6667, 0.1672, 0.0549], ["Si", 0.8339, 0.5001, 0.0545], ["Si", 0.0003, 0.8333, 0.0535], ["Si", 0.0012, 0.3334, 0.0537], ["C", 0.1667, 0.5, 0.0679], ["C", 0.3333, 0.8333, 0.0679], ["C", 0.1667, 1.0, 0.0679], ["C", 0.3333, 0.3333, 0.0679], ["C", 0.5, 0.6667, 0.0679], ["C", 0.5, 0.1667, 0.0679], ["C", 0.6667, 0.5, 0.0679], ["C", 0.8333, 0.8333, 0.0679], ["C", 0.6667, 1.0, 0.0679], ["C", 0.8333, 0.3333, 0.0679], ["C", 0.0, 0.6667, 0.0679], ["C", 0.0, 0.1667, 0.0679], ["Si", 0.1667, 0.5, 0.1089], ["Si", 0.3333, 0.8333, 0.1089], ["Si", 0.1667, 1.0, 0.1089], ["Si", 0.3333, 0.3333, 0.1089], ["Si", 0.5, 0.6667, 0.1089], ["Si", 0.5, 0.1667, 0.1089], ["Si", 0.6667, 0.5, 0.1089], ["Si", 0.8333, 0.8333, 0.1089], ["Si", 0.6667, 1.0, 0.1089], ["Si", 0.8333, 0.3333, 0.1089], ["Si", 0.0, 0.6667, 0.1089], ["Si", 0.0, 0.1667, 0.1089], ["C", 0.1667, 0.6667, 0.1225], ["C", 0.3333, 0.0, 0.1225], ["C", 0.1667, 0.1667, 0.1225], ["C", 0.3333, 0.5, 0.1225], ["C", 0.5, 0.8333, 0.1225], ["C", 0.5, 0.3333, 0.1225], ["C", 0.6667, 0.6667, 0.1225], ["C", 0.8333, 0.0, 0.1225], ["C", 0.6667, 0.1667, 0.1225], ["C", 0.8333, 0.5, 0.1225], ["C", 0.0, 0.8333, 0.1225], ["C", 0.0, 0.3333, 0.1225], ["Si", 0.1667, 0.6667, 0.1633], ["Si", 0.3333, 0.0, 0.1633], ["Si", 0.1667, 0.1667, 0.1633], ["Si", 0.3333, 0.5, 0.1633], ["Si", 0.5, 0.8333, 0.1633], ["Si", 0.5, 0.3333, 0.1633], ["Si", 0.6667, 0.6667, 0.1633], ["Si", 0.8333, 0.0, 0.1633], ["Si", 0.6667, 0.1667, 0.1633], ["Si", 0.8333, 0.5, 0.1633], ["Si", 0.0, 0.8333, 0.1633], ["Si", 0.0, 0.3333, 0.1633], ["C", 1.0, 0.5, 0.1768], ["C", 0.1667, 0.8333, 0.1768], ["C", 0.0, 0.0, 0.1768], ["C", 0.1667, 0.3333, 0.1768], ["C", 0.3333, 0.6667, 0.1768], ["C", 0.3333, 0.1667, 0.1768], ["C", 0.5, 0.5, 0.1768], ["C", 0.6667, 0.8333, 0.1768], ["C", 0.5, 1.0, 0.1768], ["C", 0.6667, 0.3333, 0.1768], ["C", 0.8333, 0.6667, 0.1768], ["C", 0.8333, 0.1667, 0.1768], ["Si", 1.0, 0.5, 0.2177], ["Si", 0.1667, 0.8333, 0.2177], ["Si", 0.0, 0.0, 0.2177], ["Si", 0.1667, 0.3333, 0.2177], ["Si", 0.3333, 0.6667, 0.2177], ["Si", 0.3333, 0.1667, 0.2177], ["Si", 0.5, 0.5, 0.2177], ["Si", 0.6667, 0.8333, 0.2177], ["Si", 0.5, 1.0, 0.2177], ["Si", 0.6667, 0.3333, 0.2177], ["Si", 0.8333, 0.6667, 0.2177], ["Si", 0.8333, 0.1667, 0.2177], ["C", 0.1667, 0.6667, 0.2314], ["C", 0.3333, 0.0, 0.2314], ["C", 0.1667, 0.1667, 0.2314], ["C", 0.3333, 0.5, 0.2314], ["C", 0.5, 0.8333, 0.2314], ["C", 0.5, 0.3333, 0.2314], ["C", 0.6667, 0.6667, 0.2314], ["C", 0.8333, 0.0, 0.2314], ["C", 0.6667, 0.1667, 0.2314], ["C", 0.8333, 0.5, 0.2314], ["C", 0.0, 0.8333, 0.2314], ["C", 0.0, 0.3333, 0.2314], ["H", 0.1667, 0.6667, 0.2545], ["H", 0.3333, 0.0, 0.2545], ["H", 0.1667, 0.1667, 0.2545], ["H", 0.3333, 0.5, 0.2545], ["H", 0.5, 0.8333, 0.2545], ["H", 0.5, 0.3333, 0.2545], ["H", 0.6667, 0.6667, 0.2545], ["H", 0.8333, 0.0, 0.2545], ["H", 0.6667, 0.1667, 0.2545], ["H", 0.8333, 0.5, 0.2545], ["H", 0.0, 0.8333, 0.2545], ["H", 0.0, 0.3333, 0.2545], ["O", 0.4986, 0.1921, 0.6722], ["Ta", 0.326, 0.8047, 0.8576], ["Ta", 0.3506, 0.8223, 0.7246], ["O", 0.6728, 0.3373, 0.9648], ["Ta", 0.3307, 0.1133, 0.8285], ["O", 0.6648, 0.8204, 0.6289], ["O", 0.4431, 0.0479, 0.7359], ["O", 0.1621, 0.8249, 0.7283], ["O", 0.9389, 0.9371, 0.7314], ["Ta", 0.7387, 0.5387, 0.9296], ["O", 0.7197, 0.4439, 0.6837], ["O", 0.7616, 0.3618, 0.9132], ["O", 0.6515, 0.3529, 0.6271], ["O", 0.5157, 0.0977, 0.9148], ["O", 0.4463, 0.3157, 0.8338], ["Ta", 0.3295, 0.9996, 0.9344], ["O", 0.6912, 0.7763, 0.7063], ["Ta", 0.0028, 0.2916, 0.7165], ["O", 0.5576, 0.8489, 0.9134], ["O", 0.0419, 0.184, 0.6868], ["O", 0.5411, 0.8738, 0.7393], ["Ta", 0.1147, 0.495, 0.7696], ["O", 0.2811, 0.2197, 0.7911], ["Ta", 0.7609, 0.6331, 0.6997], ["O", 0.1649, 0.3231, 0.6275], ["O", 0.8318, 0.1695, 0.6284], ["O", 0.6527, 0.8138, 0.9659], ["O", 0.1848, 0.2705, 0.9039], ["O", 0.9804, 0.4099, 0.6914], ["Ca", 0.4819, 0.7808, 0.7903], ["O", 0.3863, 0.0085, 0.8533], ["Ta", 0.8703, 0.3169, 0.8797], ["O", 0.0252, 0.0288, 0.6285], ["O", 0.227, 0.1139, 0.7325], ["O", 0.1696, 0.3955, 0.7385], ["O", 0.1963, 0.8541, 0.9633], ["Ca", 0.056, 0.916, 0.8835], ["O", 0.9895, 0.5084, 0.6286], ["O", 0.03, 0.4048, 0.9085], ["O", 0.8537, 0.4556, 0.8562], ["O", 0.7406, 0.1428, 0.8597], ["Ta", 0.678, 0.1927, 0.939], ["Ca", 0.8137, 0.3236, 0.6547], ["O", 0.3119, 0.4522, 0.8505], ["Ta", 0.3412, 0.3184, 0.9336], ["O", 0.9954, 0.0072, 0.9634], ["Ta", 0.6879, 0.9673, 0.8821], ["Ta", 0.5171, 0.6903, 0.9372], ["O", 0.3623, 0.5142, 0.9169], ["O", 0.3293, 0.1688, 0.6273], ["O", 0.837, 0.9349, 0.8802], ["O", 0.3446, 0.8999, 0.6838], ["Ta", 0.2025, 0.4369, 0.8841], ["O", 0.3287, 0.6788, 0.6999], ["Ta", 0.9618, 0.6128, 0.8311], ["Ca", 0.5038, 0.7058, 0.6622], ["O", 0.9939, 0.5, 0.9644], ["Ta", 0.5274, 0.3803, 0.658], ["O", 0.4754, 0.5605, 0.7951], ["Ca", 0.6918, 0.5991, 0.7801], ["Ca", 0.7075, 0.3264, 0.7299], ["O", 0.9337, 0.383, 0.7495], ["Ta", 0.0955, 0.9405, 0.7122], ["O", 0.7712, 0.5774, 0.7363], ["O", 0.2502, 0.8624, 0.9058], ["O", 0.4885, 0.0101, 0.6275], ["O", 0.9048, 0.6485, 0.9093], ["O", 0.6586, 0.6553, 0.9189], ["O", 0.5746, 0.5539, 0.6789], ["O", 0.3348, 0.3171, 0.6714], ["O", 0.7154, 0.8305, 0.7722], ["O", 0.1926, 0.8543, 0.6295], ["O", 0.0161, 0.5572, 0.7968], ["Ta", 0.7421, 0.9129, 0.7362], ["O", 0.7876, 0.1376, 0.9111], ["O", 0.5218, 0.3757, 0.919], ["O", 0.4989, 0.4877, 0.6266], ["O", 0.1823, 0.0268, 0.6748], ["O", 0.2692, 0.6825, 0.7586], ["O", 0.1061, 0.7641, 0.8526], ["O", 0.4897, 0.4997, 0.9642], ["O", 0.5062, 0.0302, 0.9648], ["Ta", 0.1517, 0.1839, 0.6548], ["O", 0.3551, 0.6767, 0.9628], ["O", 0.3258, 0.6641, 0.6298], ["O", 0.8376, 0.6662, 0.8183], ["O", 0.5433, 0.3258, 0.7597], ["O", 0.5295, 0.852, 0.8566], ["O", 0.8184, 0.1193, 0.727], ["O", 0.2507, 0.6386, 0.8834], ["O", 0.3517, 0.1793, 0.965], ["O", 0.8118, 0.6373, 0.9652], ["O", 0.303, 0.7319, 0.822], ["Ca", 0.1091, 0.6367, 0.9282], ["O", 0.0322, 0.3405, 0.8582], ["Ta", 0.3557, 0.0183, 0.654], ["Ta", 0.337, 0.3964, 0.8129], ["Ta", 0.3767, 0.1472, 0.7597], ["O", 0.8089, 0.1652, 0.9656], ["O", 0.2511, 0.1039, 0.9178], ["O", 0.193, 0.325, 0.9633], ["O", 0.1558, 0.0586, 0.8436], ["Ca", 0.1548, 0.6467, 0.6617], ["Ca", 0.9898, 0.1703, 0.9361], ["O", 0.1699, 0.4069, 0.7971], ["O", 0.9495, 0.7635, 0.6876], ["O", 0.3601, 0.0307, 0.793]]}, "structure_after_r2scan": {"lattice_angstrom": [[9.228, 5.328, 0.0], [-9.228, 5.328, 0.0], [0.0, 0.0, 46.255]], "sites_fractional": [["Si", 0.9998, 0.5, 0.5937], ["Si", 0.1711, 0.8342, 0.5935], ["Si", 0.9998, 0.0038, 0.593], ["Si", 0.165, 0.333, 0.5921], ["Si", 0.3324, 0.6666, 0.5945], ["Si", 0.3306, 0.1652, 0.591], ["Si", 0.4967, 0.496, 0.5919], ["Si", 0.6674, 0.8339, 0.5947], ["Si", 0.5003, 0.0004, 0.5922], ["Si", 0.6599, 0.3326, 0.5918], ["Si", 0.8316, 0.666, 0.5854], ["Si", 0.8329, 0.1646, 0.5938], ["C", 0.1658, 0.6667, 0.5797], ["C", 0.3327, 0.9998, 0.5785], ["C", 0.1658, 0.1668, 0.5782], ["C", 0.3327, 0.5006, 0.5794], ["C", 0.5, 0.8332, 0.5799], ["C", 0.496, 0.3313, 0.5778], ["C", 0.6643, 0.665, 0.5789], ["C", 0.8329, 0.9985, 0.5793], ["C", 0.6662, 0.1681, 0.5794], ["C", 0.8315, 0.4984, 0.579], ["C", 0.0014, 0.8344, 0.5805], ["C", 0.9993, 0.3341, 0.5793], ["Si", 0.1672, 0.6666, 0.5387], ["Si", 0.3335, 0.9996, 0.538], ["Si", 0.1662, 0.1671, 0.5378], ["Si", 0.3328, 0.5001, 0.5385], ["Si", 0.5001, 0.8336, 0.5389], ["Si", 0.4986, 0.3323, 0.5376], ["Si", 0.6656, 0.6665, 0.5375], ["Si", 0.8331, 0.0001, 0.5387], ["Si", 0.6664, 0.1665, 0.5385], ["Si", 0.8331, 0.499, 0.5374], ["Si", 0.0008, 0.834, 0.5378], ["Si", 0.0003, 0.3336, 0.5386], ["C", 0.1667, 0.5, 0.5245], ["C", 0.3333, 0.8333, 0.5245], ["C", 0.1667, 1.0, 0.5245], ["C", 0.3333, 0.3333, 0.5245], ["C", 0.5, 0.6667, 0.5245], ["C", 0.5, 0.1667, 0.5245], ["C", 0.6667, 0.5, 0.5245], ["C", 0.8333, 0.8333, 0.5245], ["C", 0.6667, 1.0, 0.5245], ["C", 0.8333, 0.3333, 0.5245], ["C", 0.0, 0.6667, 0.5245], ["C", 0.0, 0.1667, 0.5245], ["Si", 0.1667, 0.5, 0.4836], ["Si", 0.3333, 0.8333, 0.4836], ["Si", 0.1667, 1.0, 0.4836], ["Si", 0.3333, 0.3333, 0.4836], ["Si", 0.5, 0.6667, 0.4836], ["Si", 0.5, 0.1667, 0.4836], ["Si", 0.6667, 0.5, 0.4836], ["Si", 0.8333, 0.8333, 0.4836], ["Si", 0.6667, 1.0, 0.4836], ["Si", 0.8333, 0.3333, 0.4836], ["Si", 0.0, 0.6667, 0.4836], ["Si", 0.0, 0.1667, 0.4836], ["C", 0.1667, 0.6667, 0.47], ["C", 0.3333, 0.0, 0.47], ["C", 0.1667, 0.1667, 0.47], ["C", 0.3333, 0.5, 0.47], ["C", 0.5, 0.8333, 0.47], ["C", 0.5, 0.3333, 0.47], ["C", 0.6667, 0.6667, 0.47], ["C", 0.8333, 0.0, 0.47], ["C", 0.6667, 0.1667, 0.47], ["C", 0.8333, 0.5, 0.47], ["C", 0.0, 0.8333, 0.47], ["C", 0.0, 0.3333, 0.47], ["Si", 0.1667, 0.6667, 0.4291], ["Si", 0.3333, 0.0, 0.4291], ["Si", 0.1667, 0.1667, 0.4291], ["Si", 0.3333, 0.5, 0.4291], ["Si", 0.5, 0.8333, 0.4291], ["Si", 0.5, 0.3333, 0.4291], ["Si", 0.6667, 0.6667, 0.4291], ["Si", 0.8333, 0.0, 0.4291], ["Si", 0.6667, 0.1667, 0.4291], ["Si", 0.8333, 0.5, 0.4291], ["Si", 0.0, 0.8333, 0.4291], ["Si", 0.0, 0.3333, 0.4291], ["C", 1.0, 0.5, 0.4157], ["C", 0.1667, 0.8333, 0.4157], ["C", 0.0, 0.0, 0.4157], ["C", 0.1667, 0.3333, 0.4157], ["C", 0.3333, 0.6667, 0.4157], ["C", 0.3333, 0.1667, 0.4157], ["C", 0.5, 0.5, 0.4157], ["C", 0.6667, 0.8333, 0.4157], ["C", 0.5, 1.0, 0.4157], ["C", 0.6667, 0.3333, 0.4157], ["C", 0.8333, 0.6667, 0.4157], ["C", 0.8333, 0.1667, 0.4157], ["Si", 1.0, 0.5, 0.3747], ["Si", 0.1667, 0.8333, 0.3747], ["Si", 0.0, 0.0, 0.3747], ["Si", 0.1667, 0.3333, 0.3747], ["Si", 0.3333, 0.6667, 0.3747], ["Si", 0.3333, 0.1667, 0.3747], ["Si", 0.5, 0.5, 0.3747], ["Si", 0.6667, 0.8333, 0.3747], ["Si", 0.5, 1.0, 0.3747], ["Si", 0.6667, 0.3333, 0.3747], ["Si", 0.8333, 0.6667, 0.3747], ["Si", 0.8333, 0.1667, 0.3747], ["C", 0.1667, 0.6667, 0.3611], ["C", 0.3333, 0.0, 0.3611], ["C", 0.1667, 0.1667, 0.3611], ["C", 0.3333, 0.5, 0.3611], ["C", 0.5, 0.8333, 0.3611], ["C", 0.5, 0.3333, 0.3611], ["C", 0.6667, 0.6667, 0.3611], ["C", 0.8333, 0.0, 0.3611], ["C", 0.6667, 0.1667, 0.3611], ["C", 0.8333, 0.5, 0.3611], ["C", 0.0, 0.8333, 0.3611], ["C", 0.0, 0.3333, 0.3611], ["H", 0.1667, 0.6667, 0.338], ["H", 0.3333, 0.0, 0.338], ["H", 0.1667, 0.1667, 0.338], ["H", 0.3333, 0.5, 0.338], ["H", 0.5, 0.8333, 0.338], ["H", 0.5, 0.3333, 0.338], ["H", 0.6667, 0.6667, 0.338], ["H", 0.8333, 0.0, 0.338], ["H", 0.6667, 0.1667, 0.338], ["H", 0.8333, 0.5, 0.338], ["H", 0.0, 0.8333, 0.338], ["H", 0.0, 0.3333, 0.338], ["Si", 0.9992, 0.4985, 0.9988], ["Si", 0.1698, 0.8349, 0.9998], ["Si", 0.9994, 0.9987, 0.9981], ["Si", 0.1712, 0.3305, 0.9986], ["Si", 0.3356, 0.6677, 0.9987], ["Si", 0.3354, 0.1684, 0.001], ["Si", 0.4987, 0.5005, 0.0001], ["Si", 0.667, 0.832, 0.0012], ["Si", 0.5007, 0.0033, 0.0013], ["Si", 0.669, 0.3361, 0.0013], ["Si", 0.8314, 0.6622, 0.0005], ["Si", 0.8308, 0.165, 0.0012], ["C", 0.1685, 0.6668, 0.0124], ["C", 0.334, 0.0013, 0.0141], ["C", 0.1674, 0.1649, 0.0135], ["C", 0.3327, 0.5005, 0.0131], ["C", 0.5001, 0.8349, 0.0133], ["C", 0.5017, 0.3357, 0.0136], ["C", 0.6664, 0.6652, 0.014], ["C", 0.8331, 0.9992, 0.0135], ["C", 0.6667, 0.1685, 0.0145], ["C", 0.8346, 0.4992, 0.0143], ["C", 0.0, 0.8314, 0.0123], ["C", 0.0024, 0.3315, 0.0122], ["Si", 0.1671, 0.6665, 0.0537], ["Si", 0.333, 0.0, 0.0547], ["Si", 0.1664, 0.1662, 0.0541], ["Si", 0.3327, 0.4999, 0.054], ["Si", 0.4995, 0.8334, 0.0543], ["Si", 0.5004, 0.3341, 0.0545], ["Si", 0.6664, 0.666, 0.0545], ["Si", 0.8336, 0.9998, 0.0543], ["Si", 0.6666, 0.1671, 0.055], ["Si", 0.8336, 0.4998, 0.0546], ["Si", 0.0, 0.8329, 0.0537], ["Si", 0.001, 0.333, 0.0537], ["C", 0.1667, 0.5, 0.0679], ["C", 0.3333, 0.8333, 0.0679], ["C", 0.1667, 1.0, 0.0679], ["C", 0.3333, 0.3333, 0.0679], ["C", 0.5, 0.6667, 0.0679], ["C", 0.5, 0.1667, 0.0679], ["C", 0.6667, 0.5, 0.0679], ["C", 0.8333, 0.8333, 0.0679], ["C", 0.6667, 1.0, 0.0679], ["C", 0.8333, 0.3333, 0.0679], ["C", 0.0, 0.6667, 0.0679], ["C", 0.0, 0.1667, 0.0679], ["Si", 0.1667, 0.5, 0.1089], ["Si", 0.3333, 0.8333, 0.1089], ["Si", 0.1667, 1.0, 0.1089], ["Si", 0.3333, 0.3333, 0.1089], ["Si", 0.5, 0.6667, 0.1089], ["Si", 0.5, 0.1667, 0.1089], ["Si", 0.6667, 0.5, 0.1089], ["Si", 0.8333, 0.8333, 0.1089], ["Si", 0.6667, 1.0, 0.1089], ["Si", 0.8333, 0.3333, 0.1089], ["Si", 0.0, 0.6667, 0.1089], ["Si", 0.0, 0.1667, 0.1089], ["C", 0.1667, 0.6667, 0.1225], ["C", 0.3333, 0.0, 0.1225], ["C", 0.1667, 0.1667, 0.1225], ["C", 0.3333, 0.5, 0.1225], ["C", 0.5, 0.8333, 0.1225], ["C", 0.5, 0.3333, 0.1225], ["C", 0.6667, 0.6667, 0.1225], ["C", 0.8333, 0.0, 0.1225], ["C", 0.6667, 0.1667, 0.1225], ["C", 0.8333, 0.5, 0.1225], ["C", 0.0, 0.8333, 0.1225], ["C", 0.0, 0.3333, 0.1225], ["Si", 0.1667, 0.6667, 0.1633], ["Si", 0.3333, 0.0, 0.1633], ["Si", 0.1667, 0.1667, 0.1633], ["Si", 0.3333, 0.5, 0.1633], ["Si", 0.5, 0.8333, 0.1633], ["Si", 0.5, 0.3333, 0.1633], ["Si", 0.6667, 0.6667, 0.1633], ["Si", 0.8333, 0.0, 0.1633], ["Si", 0.6667, 0.1667, 0.1633], ["Si", 0.8333, 0.5, 0.1633], ["Si", 0.0, 0.8333, 0.1633], ["Si", 0.0, 0.3333, 0.1633], ["C", 1.0, 0.5, 0.1768], ["C", 0.1667, 0.8333, 0.1768], ["C", 0.0, 0.0, 0.1768], ["C", 0.1667, 0.3333, 0.1768], ["C", 0.3333, 0.6667, 0.1768], ["C", 0.3333, 0.1667, 0.1768], ["C", 0.5, 0.5, 0.1768], ["C", 0.6667, 0.8333, 0.1768], ["C", 0.5, 1.0, 0.1768], ["C", 0.6667, 0.3333, 0.1768], ["C", 0.8333, 0.6667, 0.1768], ["C", 0.8333, 0.1667, 0.1768], ["Si", 1.0, 0.5, 0.2177], ["Si", 0.1667, 0.8333, 0.2177], ["Si", 0.0, 0.0, 0.2177], ["Si", 0.1667, 0.3333, 0.2177], ["Si", 0.3333, 0.6667, 0.2177], ["Si", 0.3333, 0.1667, 0.2177], ["Si", 0.5, 0.5, 0.2177], ["Si", 0.6667, 0.8333, 0.2177], ["Si", 0.5, 1.0, 0.2177], ["Si", 0.6667, 0.3333, 0.2177], ["Si", 0.8333, 0.6667, 0.2177], ["Si", 0.8333, 0.1667, 0.2177], ["C", 0.1667, 0.6667, 0.2314], ["C", 0.3333, 0.0, 0.2314], ["C", 0.1667, 0.1667, 0.2314], ["C", 0.3333, 0.5, 0.2314], ["C", 0.5, 0.8333, 0.2314], ["C", 0.5, 0.3333, 0.2314], ["C", 0.6667, 0.6667, 0.2314], ["C", 0.8333, 0.0, 0.2314], ["C", 0.6667, 0.1667, 0.2314], ["C", 0.8333, 0.5, 0.2314], ["C", 0.0, 0.8333, 0.2314], ["C", 0.0, 0.3333, 0.2314], ["H", 0.1667, 0.6667, 0.2545], ["H", 0.3333, 0.0, 0.2545], ["H", 0.1667, 0.1667, 0.2545], ["H", 0.3333, 0.5, 0.2545], ["H", 0.5, 0.8333, 0.2545], ["H", 0.5, 0.3333, 0.2545], ["H", 0.6667, 0.6667, 0.2545], ["H", 0.8333, 0.0, 0.2545], ["H", 0.6667, 0.1667, 0.2545], ["H", 0.8333, 0.5, 0.2545], ["H", 0.0, 0.8333, 0.2545], ["H", 0.0, 0.3333, 0.2545], ["O", 0.4941, 0.1829, 0.6727], ["Ta", 0.3388, 0.7891, 0.8558], ["Ta", 0.3493, 0.7954, 0.7246], ["O", 0.6719, 0.3346, 0.9647], ["Ta", 0.3202, 0.0831, 0.8283], ["O", 0.6655, 0.8155, 0.6286], ["O", 0.4427, 0.0101, 0.7369], ["O", 0.1595, 0.7913, 0.7293], ["O", 0.9456, 0.9057, 0.7298], ["Ta", 0.7377, 0.5326, 0.9307], ["O", 0.7211, 0.4351, 0.6819], ["O", 0.7579, 0.3537, 0.9138], ["O", 0.6489, 0.3459, 0.627], ["O", 0.5073, 0.0931, 0.9156], ["O", 0.4268, 0.282, 0.8388], ["Ta", 0.3224, 0.9988, 0.9354], ["O", 0.7074, 0.7723, 0.7019], ["Ta", 0.9966, 0.2682, 0.7174], ["O", 0.5634, 0.8447, 0.9129], ["O", 0.0356, 0.1736, 0.6856], ["O", 0.5447, 0.8392, 0.7373], ["Ta", 0.1223, 0.471, 0.7699], ["O", 0.2967, 0.1996, 0.7917], ["Ta", 0.7683, 0.6236, 0.6979], ["O", 0.1642, 0.3183, 0.6277], ["O", 0.8317, 0.1616, 0.6279], ["O", 0.6515, 0.8122, 0.9661], ["O", 0.1857, 0.2722, 0.9026], ["O", 0.9419, 0.3729, 0.695], ["Ca", 0.4934, 0.7529, 0.7889], ["O", 0.3899, 0.9885, 0.8529], ["Ta", 0.8618, 0.3185, 0.8807], ["O", 0.0241, 0.0207, 0.628], ["O", 0.2353, 0.0835, 0.7332], ["O", 0.1723, 0.3803, 0.736], ["O", 0.1947, 0.8503, 0.9642], ["Ca", 0.041, 0.872, 0.8837], ["O", 0.9873, 0.5021, 0.6285], ["O", 0.0274, 0.3899, 0.9083], ["O", 0.8093, 0.4313, 0.8574], ["O", 0.7756, 0.1435, 0.8592], ["Ta", 0.6716, 0.1826, 0.9401], ["Ca", 0.8118, 0.314, 0.6536], ["O", 0.2927, 0.4288, 0.85], ["Ta", 0.3381, 0.3151, 0.9338], ["O", 0.9946, 0.0022, 0.9639], ["Ta", 0.7001, 0.9627, 0.8822], ["Ta", 0.5186, 0.6874, 0.9378], ["O", 0.3602, 0.5094, 0.9172], ["O", 0.3286, 0.1633, 0.6275], ["O", 0.8461, 0.926, 0.8831], ["O", 0.3313, 0.8874, 0.6844], ["Ta", 0.2039, 0.4411, 0.8848], ["O", 0.326, 0.6625, 0.6971], ["Ta", 0.9713, 0.5685, 0.834], ["Ca", 0.5017, 0.6874, 0.6602], ["O", 0.9903, 0.496, 0.9645], ["Ta", 0.5242, 0.3708, 0.6578], ["O", 0.4944, 0.538, 0.799], ["Ca", 0.7138, 0.5837, 0.7819], ["Ca", 0.7312, 0.3319, 0.7284], ["O", 0.9371, 0.3581, 0.7517], ["Ta", 0.1044, 0.9146, 0.7115], ["O", 0.771, 0.5659, 0.7349], ["O", 0.2332, 0.8578, 0.9079], ["O", 0.4878, 0.0057, 0.6279], ["O", 0.9047, 0.6375, 0.9098], ["O", 0.6587, 0.6497, 0.9194], ["O", 0.5726, 0.5399, 0.68], ["O", 0.3314, 0.3085, 0.6713], ["O", 0.7219, 0.8008, 0.7712], ["O", 0.1909, 0.8501, 0.6291], ["O", 0.0269, 0.5213, 0.7984], ["Ta", 0.7468, 0.8862, 0.7356], ["O", 0.7781, 0.1297, 0.9114], ["O", 0.5203, 0.3713, 0.9199], ["O", 0.4986, 0.4852, 0.6271], ["O", 0.1791, 0.0181, 0.6745], ["O", 0.2769, 0.6597, 0.7584], ["O", 0.1172, 0.7284, 0.8538], ["O", 0.4889, 0.4992, 0.9642], ["O", 0.5045, 0.0263, 0.9653], ["Ta", 0.1487, 0.175, 0.6543], ["O", 0.3535, 0.6742, 0.9627], ["O", 0.3246, 0.6614, 0.6294], ["O", 0.8679, 0.6416, 0.8179], ["O", 0.5576, 0.2937, 0.76], ["O", 0.548, 0.8494, 0.8554], ["O", 0.8284, 0.0914, 0.7312], ["O", 0.2802, 0.6487, 0.8864], ["O", 0.3501, 0.1761, 0.9653], ["O", 0.811, 0.6361, 0.9654], ["O", 0.3199, 0.7084, 0.821], ["Ca", 0.1205, 0.6364, 0.931], ["O", 0.0392, 0.4209, 0.8565], ["Ta", 0.3519, 0.0093, 0.6541], ["Ta", 0.3441, 0.3749, 0.8147], ["Ta", 0.3867, 0.1195, 0.7604], ["O", 0.8077, 0.1597, 0.9656], ["O", 0.2447, 0.1045, 0.9186], ["O", 0.1901, 0.3202, 0.963], ["O", 0.1407, 0.0097, 0.8418], ["Ca", 0.1536, 0.6483, 0.6602], ["Ca", 0.9864, 0.157, 0.9354], ["O", 0.1819, 0.3769, 0.7952], ["O", 0.9629, 0.7381, 0.686], ["O", 0.36, 0.0006, 0.7935]]}, "definitions": "The barrier for holes is the channel's valence edge less the insulator's, and that for electrons is the insulator's conduction edge less the channel's. By our own rule, the glass's valence edge passes over one filled level for every 20 anions, which in oxides usually puts it 0.2 to 0.7 eV under the highest, and with nitrogen can put it further. Its conduction edge passes over up to as many empty levels that are spread over fewer than ten atoms.", "run_times": ["r²SCAN and HSE06 on the channel's crystal (8 atoms): 8 s on 16 vCPUs (Intel Xeon).", "melt, quench and vibrations of the glass with PET-MAD, 6 runs (104 atoms): 1,608 to 1,800 s each on 4 vCPUs (AMD EPYC).", "r²SCAN relaxation of the glass in the DFT code, 6 runs (104 atoms): 127 to 1,175 s each on 16 vCPUs (AMD EPYC, Intel Xeon).", "levels of the glass in the DFT code, once with HSE06 and twice with dielectric-dependent PBE0, 6 runs (104 atoms): 307 to 960 s each on 16 vCPUs (AMD EPYC, Intel Xeon).", "melt and quench of the insulator on the channel with PET-MAD, 10 runs (275 atoms): 1,009 to 2,356 s each on 16 vCPUs (AMD EPYC).", "r²SCAN relaxation of the stack in the DFT code, 10 runs (371 atoms): 223 to 1,055 s each on 16 vCPUs (AMD EPYC, Intel Xeon)."]}